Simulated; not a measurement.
{"formula": "Ta3MoSe2S6", "space_group": "Imm2", "property": "Bader charges", "method": {"name": "r²SCAN+rVV10, with Bader's analysis of the density", "program": "our DFT code", "known_error": "In our tests on over 100 crystals, our DFT code's and VASP's mean charges of an element differed by 0.01 e in the median, and by about 0.3 e at most, in perchlorates, where our DFT code's match a calculation with all the electrons."}, "notes": ["Sites are numbered by element in the order of the structure's list, and are given only where an element's atoms differ by 0.05 e or more.", "A Bader charge is not an oxidation state: in a salt it's usually smaller, and in an alloy it also counts how the atoms share the space.", "Our own script averages the atoms' charges, and gives any maximum of the density on a bond between two like atoms of a non-metal or metalloid to those atoms.", "Electrons between the atoms, as in an electride, count as an atom's unless the density has a maximum there.", "The values leave out spin–orbit coupling.", "The remaining notes are on the crystal's structure and ground state.", "The magnetic orders were compared without spin–orbit coupling, which is strong on Ta, and can change which is lowest.", "r²SCAN+rVV10 can give a metal moments that are too large, or that the real one lacks, and can choose the wrong order."], "structure": {"cell": {"a": 3.326, "b": 24.745, "c": 5.762}, "sites": [["Ta", "2a", 0, 0, 0], ["Ta", "4d", 0, 0.2502, 0.0147], ["Mo", "2b", 0, 0.5, 0.0236], ["Se", "4d", 0, 0.0661, 0.3492], ["S", "4d", 0, 0.187, 0.6837], ["S", "4d", 0, 0.3128, 0.6825], ["S", "4d", 0, 0.4372, 0.3449]], "relaxed_in": "r²SCAN+rVV10", "starting_structure": "a calculated one, made by putting other elements into a structure from the Materials Project or the Crystallography Open Database and relaxing it with the learned potential PET-OMat"}, "values": {"mean_charges_e": {"Ta": 1.85, "Mo": 1.13, "Se": -0.59, "S": -0.91}, "charges_of_unlike_sites_e": {"S1": -0.93, "S2": -0.94, "S3": -0.86}, "mean_basin_volumes_Å3": {"Ta": 12.6, "Mo": 13.7, "Se": 24.4, "S": 22.8}}, "ground_state": {"method": "r²SCAN+rVV10", "program": "our DFT code", "energy_above_hull_meV_per_atom": 0, "magnetic_order": "antiferromagnetic"}, "run_times": {"this_property": ["Our DFT code, r²SCAN+rVV10 single point with Bader charges (24 atoms, 324 k-points, spin-polarised): 5.3 min on 16 vCPUs (AMD EPYC)."]}}